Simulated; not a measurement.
{"formula": "BaPb2Sn3Te6", "space_group": "C2/m", "property": "Bader charges", "method": {"name": "r²SCAN+rVV10, with Bader's analysis of the density", "program": "our DFT code", "known_error": "In our tests on over 100 crystals, our DFT code's and VASP's mean charges of an element differed by 0.01 e in the median, and by about 0.3 e at most, in perchlorates, where our DFT code's match a calculation with all the electrons."}, "notes": ["Sites are numbered by element in the order of the structure's list, and are given only where an element's atoms differ by 0.05 e or more.", "A Bader charge is not an oxidation state: in a salt it's usually smaller, and in an alloy it also counts how the atoms share the space.", "Our own script averages the atoms' charges, and gives any maximum of the density on a bond between two like atoms of a non-metal or metalloid to those atoms.", "The values leave out spin–orbit coupling.", "The remaining notes are on the crystal's structure and ground state.", "The ground state's two gaps alone don't show whether spin–orbit coupling has inverted the bands.", "Without spin–orbit coupling, the gap in r²SCAN+rVV10 of a compound of Pb, Bi or Po can be far wider than the real one, as it is in PbTe and Bi₂Te₃.", "With spin–orbit coupling a gap in r²SCAN+rVV10 is usually too narrow, unless the bands are inverted, so it needn't be nearer the real one than the gap without."], "values": {"mean_charges_e": {"Ba": 1.35, "Pb": 0.73, "Sn": 0.74, "Te": -0.84}, "charges_of_unlike_sites_e": {"Te1": -0.74, "Te2": -0.84, "Te3": -0.94}, "mean_basin_volumes_Å3": {"Ba": 28.1, "Pb": 28.6, "Sn": 26.4, "Te": 41.7}}, "structure": {"cell": {"a": 20.043, "b": 4.592, "c": 9.252, "beta": 103.04}, "sites": [["Ba", "2a", 0, 0, 0], ["Pb", "4i", 0.3323, 0, 0.6677], ["Sn", "2c", 0, 0, 0.5], ["Sn", "4i", 0.3331, 0, 0.1733], ["Te", "4i", 0.1653, 0, 0.59], ["Te", "4i", 0.1745, 0, 0.086], ["Te", "4i", 0.5008, 0, 0.2683]], "relaxed_in": "r²SCAN+rVV10", "starting_structure": "a calculated one from the Alexandria database"}, "ground_state": {"method": "r²SCAN+rVV10", "program": "our DFT code", "energy_above_hull_meV_per_atom": 37, "magnetic_order": "none"}, "run_times": {"this_property": ["Our DFT code, r²SCAN+rVV10 single point with Bader charges (12 atoms, 96 k-points): 24 s on 16 vCPUs (Intel Xeon)."]}}